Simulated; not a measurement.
{"material": "amorphous In₈₄Zn₁₆ oxide", "family": "amorphous oxide semiconductors", "design": {"base": "In", "second": "Zn", "second_percent": 16, "third": null, "third_percent": 0, "fourth": null, "fourth_percent": 0}, "nominal_atomic_percent": {"In": 34.71, "O": 58.68, "Zn": 6.61}, "method": "One cell of this glass, which learned potentials quenched from the melt and DFT then relaxed. One cell's values scatter about the glass's. Springs kept the hot anions from pairing. So fast a quench leaves more disorder than a real glass has, and the composition may really crystallise or unmix. VASP then calculated the cells in r²SCAN+rVV10 at one k-point, without spin. A cell counts as relaxed if no force is over 0.15 eV/Å. A learned potential proposes how the ions follow a strain or a field, and directions in which it slides are pinned. That can leave one cell's modulus a fifth too high. The moduli are Voigt's averages, an upper bound. Neighbours are counted within 1.32 times the cation's usual distance to its three nearest anions, and their means are over the cations. The mean bond length averages each kind of bond's median. The formation energy is from the elements' crystals and molecules, whose runs had their own cutoff and k-meshes, with no correction. The electrons' responses are plain r²SCAN's. ε∞ is from our DFT code, by perturbation theory on a 3×3×3 mesh, with the cells as VASP had relaxed them. The ions' part of κ is VASP's, with Born charges from a finite field at one k-point. The spectrum is VASP's, of independent electrons on a 3×3×3 mesh, with the empty bands raised by HSE06's shift. Tauc's line is fitted where α is 30,000 to 200,000 per cm, and no gap is given where it ends well below the cells' lowest transitions. The index is at 633 nm, from our DFT code's ε∞, with that spectrum's dispersion.", "check_against_measurements": {"summary": "Against measurements on dense films and bulk glasses of oxides and oxynitrides, this method's mean error, and its root-mean-square error in a change, were: density 1% low and 5% (45 cases); Young's modulus 18% low and 21% (29 cases); index 1% high and 3% (34 cases); dielectric constant κ 3% low and 37% (76 cases); Tauc gap 13% low and 23% (31 cases, and 1 with no value). Over amorphous materials of all sorts, they were 1% high and 2% for 50 bond lengths, and 1% high and 13% for 53 coordination numbers. No formation energy or thermal conductivity was compared. Those cases had ε∞ from VASP's finite field at one k-point, so the index and κ with our DFT code's ε∞ haven't been compared with measurements.", "properties": {"density": {"bar": "met", "least_change_taken_as_resolved": "12%"}, "Young's modulus": {"bar": "missed, with an error in a change of 21% (23% among films), against a bar of 11% and 64% for predicting no change", "least_change_taken_as_resolved": "26%"}, "refractive index": {"bar": "missed, with an error in a change of 4.1% among films, against a bar of 3.5% and 19% for predicting no change", "least_change_taken_as_resolved": "7%"}, "dielectric constant κ": {"bar": "missed, with an error in a change of 37% (45% among films), against a bar of 15% and 90% for predicting no change", "least_change_taken_as_resolved": "57%"}, "mean bond length": {"bar": "missed, with an error in a change of 2.7% among films, against a bar of 2% and 22% for predicting no change", "least_change_taken_as_resolved": "4%"}, "mean coordination number": {"bar": "missed, with an error in a change of 13% (15% among films), against a bar of 10% and 69% for predicting no change", "least_change_taken_as_resolved": "17%"}}}, "atoms_in_the_cell": {"In": 34, "O": 57, "Zn": 6}, "density_g_per_cm3": 6.709, "youngs_modulus_gpa": 112.691, "mean_coordination": 5.35, "mean_bond_length_angstrom": 2.143, "formation_energy_ev_per_atom": -1.739, "static_dielectric_constant": 15.009, "refractive_index": 2.216, "bulk_modulus_gpa": 108.506, "shear_modulus_gpa": 42.464, "electronic_dielectric_constant": 4.549, "hse06_gap_between_levels_at_gamma_ev": 2.102, "failures": [], "structure_from_the_learned_potential": {"cubic_cell_side_angstrom": 10.914, "positions_angstrom": {"In": [[10.226, 10.886, 9.09], [1.044, 10.645, 6.325], [5.297, 2.431, 10.864], [2.82, 2.666, 5.413], [4.5, 10.383, 6.468], [1.512, 6.841, 6.483], [2.928, 0.152, 10.188], [6.036, 5.688, 10.489], [10.627, 5.734, 1.353], [2.139, 5.48, 3.607], [6.109, 1.522, 4.384], [5.265, 4.855, 2.909], [10.859, 8.713, 3.744], [1.851, 2.588, 8.35], [8.318, 3.486, 2.2], [4.417, 5.448, 6.067], [2.805, 7.936, 1.24], [0.4, 2.503, 0.741], [1.227, 7.709, 9.448], [7.906, 7.119, 2.185], [9.319, 8.752, 7.072], [4.613, 7.904, 3.872], [5.15, 2.805, 7.859], [9.504, 2.023, 6.469], [8.85, 0.11, 1.595], [10.097, 5.152, 4.685], [5.729, 10.312, 1.863], [4.43, 7.935, 8.996], [2.455, 10.68, 3.256], [8.415, 2.844, 9.959], [6.491, 10.709, 9.52], [8.372, 8.206, 9.96], [2.788, 4.838, 0.135], [9.66, 5.166, 8.221]], "O": [[6.692, 5.445, 1.51], [4.555, 0.961, 3.037], [9.74, 1.139, 10.66], [2.806, 9.005, 10.354], [4.971, 4.112, 9.664], [0.252, 8.478, 5.964], [1.446, 3.556, 10.095], [3.672, 6.411, 2.47], [1.999, 1.884, 3.67], [2.632, 7.86, 7.909], [9.817, 2.993, 8.306], [7.244, 2.39, 0.789], [9.708, 3.95, 0.525], [8.734, 5.086, 6.262], [9.842, 3.038, 4.677], [7.468, 10.005, 0.394], [0.324, 10.759, 4.293], [1.407, 9.107, 2.33], [5.824, 6.253, 4.543], [3.71, 1.794, 9.112], [3.128, 6.895, 5.129], [1.344, 6.597, 0.304], [6.325, 7.697, 10.014], [0.295, 6.629, 3.355], [3.776, 4.187, 4.302], [3.97, 6.504, 10.585], [4.199, 3.652, 1.357], [0.556, 6.073, 8.229], [4.863, 9.956, 8.422], [8.299, 8.272, 5.351], [10.439, 8.822, 9.2], [7.483, 1.889, 5.965], [1.36, 4.332, 1.889], [4.648, 1.551, 6.053], [6.66, 1.834, 9.08], [6.057, 4.317, 6.764], [6.432, 8.403, 2.731], [8.552, 7.074, 8.117], [6.732, 3.44, 3.663], [9.858, 1.816, 2.255], [2.802, 10.18, 5.373], [2.058, 1.136, 0.988], [9.153, 7.032, 0.546], [9.129, 9.122, 2.665], [8.179, 9.895, 8.624], [8.975, 5.369, 2.929], [1.115, 5.011, 5.434], [5.451, 6.913, 7.333], [1.139, 1.931, 6.474], [7.278, 0.258, 3.135], [9.977, 0.01, 6.978], [5.668, 9.282, 5.202], [3.28, 3.837, 7.135], [1.356, 0.374, 8.702], [4.961, 0.33, 0.129], [3.965, 9.307, 2.433], [7.788, 4.811, 9.325]], "Zn": [[6.597, 7.616, 5.902], [3.232, 2.248, 2.208], [7.036, 5.769, 7.727], [0.04, 1.712, 3.85], [7.617, 9.486, 4.05], [7.44, 3.835, 5.484]]}}, "structure_relaxed_by_dft": {"cubic_cell_side_angstrom": 10.883, "positions_angstrom": {"In": [[10.188, 10.868, 9.051], [1.053, 10.594, 6.311], [5.295, 2.423, 10.85], [2.792, 2.68, 5.398], [4.482, 10.36, 6.442], [1.511, 6.801, 6.465], [2.92, 0.151, 10.151], [6.023, 5.679, 10.458], [10.6, 5.719, 1.351], [2.143, 5.457, 3.586], [6.084, 1.518, 4.373], [5.267, 4.849, 2.903], [10.815, 8.686, 3.736], [1.817, 2.576, 8.32], [8.314, 3.465, 2.222], [4.409, 5.434, 6.053], [2.79, 7.913, 1.234], [0.406, 2.491, 0.759], [1.222, 7.698, 9.42], [7.886, 7.11, 2.187], [9.289, 8.728, 7.048], [4.597, 7.896, 3.863], [5.124, 2.8, 7.843], [9.477, 2.014, 6.444], [8.83, 0.101, 1.595], [10.073, 5.146, 4.687], [5.706, 10.291, 1.858], [4.414, 7.918, 8.958], [2.423, 10.662, 3.21], [8.397, 2.824, 9.946], [6.464, 10.675, 9.489], [8.349, 8.198, 9.938], [2.797, 4.817, 0.111], [9.634, 5.147, 8.232]], "O": [[6.684, 5.434, 1.502], [4.543, 0.97, 3.021], [9.723, 1.126, 10.644], [2.8, 8.982, 10.322], [4.94, 4.101, 9.646], [0.256, 8.439, 5.95], [1.443, 3.529, 10.075], [3.675, 6.396, 2.454], [1.986, 1.888, 3.657], [2.62, 7.86, 7.866], [9.809, 2.964, 8.292], [7.232, 2.37, 0.811], [9.685, 3.939, 0.525], [8.724, 5.067, 6.269], [9.781, 3.043, 4.648], [7.452, 9.975, 0.386], [0.322, 10.722, 4.281], [1.37, 9.078, 2.294], [5.819, 6.239, 4.534], [3.681, 1.786, 9.07], [3.119, 6.876, 5.106], [1.34, 6.565, 0.294], [6.303, 7.695, 9.992], [0.31, 6.604, 3.353], [3.782, 4.173, 4.288], [3.957, 6.494, 10.538], [4.199, 3.653, 1.354], [0.557, 6.051, 8.21], [4.833, 9.936, 8.398], [8.306, 8.229, 5.31], [10.404, 8.806, 9.179], [7.457, 1.862, 5.952], [1.365, 4.3, 1.885], [4.617, 1.557, 6.034], [6.644, 1.834, 9.061], [6.043, 4.299, 6.749], [6.394, 8.384, 2.712], [8.532, 7.054, 8.1], [6.716, 3.431, 3.66], [9.831, 1.808, 2.256], [2.801, 10.145, 5.325], [2.053, 1.108, 1.006], [9.134, 7.013, 0.542], [9.095, 9.085, 2.649], [8.144, 9.878, 8.574], [8.948, 5.365, 2.933], [1.128, 4.961, 5.418], [5.439, 6.9, 7.311], [1.108, 1.923, 6.439], [7.261, 0.266, 3.126], [9.945, 10.883, 6.94], [5.677, 9.266, 5.19], [3.255, 3.85, 7.125], [1.353, 0.352, 8.654], [4.943, 0.328, 0.125], [3.936, 9.292, 2.424], [7.765, 4.785, 9.314]], "Zn": [[6.603, 7.585, 5.881], [3.219, 2.272, 2.213], [7.02, 5.747, 7.712], [0.036, 1.709, 3.854], [7.58, 9.467, 4.053], [7.427, 3.824, 5.475]]}}, "run_times": ["r²SCAN response to a field in our DFT code, 4 runs (97 to 99 atoms): 29 to 37 s each on one H100."]}